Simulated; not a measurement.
{"formula": "Cs2PuB2O7", "space_group": "C2/c", "property": "relaxed structure and formation energy", "method": {"name": "r²SCAN+U (U = 1 eV on Pu)", "program": "dft", "known_error": "On 18 oxides and halides of Np and Pu in our tests, each left out of the fit of its elements' energies, it missed measured formation enthalpies by 0.04 eV per atom on average, but, partly against estimated enthalpies, it put some halides 0.05 to 0.27 too low."}, "notes": ["A learned potential took the relaxation's first steps, and DFT finished it. No distortion of lower symmetry was looked for, except any that an order of spins or orbitals brings, so the crystal may be unstable against one.", "The values with spin–orbit coupling rest on a further run, with no atom moved and the spins started along c. All the others leave it out.", "The hull is built from a list of measured and predicted phases of these elements, in the same method. Most of those were relaxed by a learned potential and then loosely by DFT, which in a few left the potential's cell as it was.", "The energies of the metals with a U, and of O₂, F₂ and Cl₂, each have a shift that is fitted to measured formation enthalpies.", "The density takes Pu's mass number as 244.", "A label such as O1 counts that element's sites, in the structure's order.", "The formation energy is relative to bcc Cs, Pu's fitted energy, α-rhombohedral B and O₂'s fitted energy.", "Our list of phases has no other structure of this formula, so none was compared.", "The moments on plutonium are the spins alone, without the orbital moment, which opposes the spin and is usually as large or larger. The real moments on plutonium, and their order, may be quite different, or they may vanish.", "Plutonium has no stable isotope, so this crystal is radioactive.", "The formation energy isn't corrected for spin–orbit coupling.", "In our tests on NpO₂ and PuO₂, the gap in r²SCAN+U was 0.9 to 1.4 eV too narrow (against the measured gaps in McCleskey et al., J. Appl. Phys. 113, 013515, 2013).", "With spin–orbit coupling a gap in r²SCAN+U is usually too narrow, so it needn't be nearer the real one than the gap without.", "r²SCAN+U can choose the wrong magnetic order, or give one to a crystal that really has none."], "caution": "Some of these results are doubtful; see the notes after them.", "values": {"formation_energy_eV_per_atom": -2.621, "energy_above_hull_meV_per_atom": 0, "band_gap_eV": 1.85, "gap_is_direct": true, "least_direct_gap_eV": 1.85, "density_g_per_cm3": 5.13, "volume_Å3_per_atom": 17.36, "magnetic_order": "ferromagnetic", "kind_of_order_is_decided_in_this_method": false, "net_moment_μB_per_formula_unit": 2.0, "band_gap_with_spin_orbit_eV": 1.75, "dimensions_of_bonding": 3, "is_polar": false, "nearest_neighbours_Å": {"B–O": 1.35, "Pu–O": 1.8, "Cs–O": 3.0}, "neighbours": {"Cs": "9 O (8 at 3.00 to 3.28 and 1 at 3.75 Å) [3 more O at 3.95 to 3.98 Å]", "Pu": "6 O (2 at 1.80, 2 at 2.24 and 2 at 2.26 Å, the nearest two 180° apart) [PuO₆ octahedron, uneven bonds]", "B": "3 O (1 at 1.35, 1 at 1.36 and 1 at 1.41 Å)", "O1": "2 B at 1.41 Å (141° apart) and 2 Cs at 3.05 Å", "O2 and O3": "1 B at 1.35 to 1.36 Å, 1 Pu at 2.24 to 2.26 Å and 2 Cs at 3.16 to 3.18 Å", "O4": "1 Pu at 1.80 Å and 4 Cs (1 at 3.00, 2 at 3.28 and 1 at 3.75 Å)"}, "shortest_distances_of_other_pairs_Å": {"Cs–B": 3.51}, "lowest_mixture_of_other_formulas": [{"formula": "Cs2B4O7", "space_group": "P-1", "share_of_atoms": 0.542, "formation_energy_eV_per_atom": -2.631, "structure_is_by_analogy": true}, {"formula": "Cs2Pu2O7", "space_group": "C2/m", "share_of_atoms": 0.458, "formation_energy_eV_per_atom": -2.561, "structure_is_by_analogy": true}], "energy_above_that_mixture_meV_per_atom": -22}, "structure": {"cell": {"a": 13.19, "b": 5.325, "c": 13.329, "beta": 117.09}, "sites": [["Cs", "8f", 0.1004, 0.2166, 0.6506], ["Pu", "4c", 0.25, 0.25, 0], ["B", "8f", 0.0865, 0.2571, 0.3533], ["O", "4e", 0, 0.1692, 0.25], ["O", "8f", 0.119, 0.4993, 0.8667], ["O", "8f", 0.1317, 0.0787, 0.4353], ["O", "8f", 0.1888, 0.3153, 0.0931]], "relaxed_in": "r²SCAN+U (U = 1 eV on Pu)", "before_relaxation": {"source": "a guess, made by putting other elements into another crystal's structure, and relaxing or resizing it with learned potentials", "space_group": "C2/c", "cell": {"a": 13.507, "b": 5.257, "c": 13.503, "beta": 118.55}, "sites": [["Cs", "8f", 0.0969, 0.2199, 0.6515], ["Pu", "4c", 0.25, 0.25, 0], ["B", "8f", 0.0874, 0.2558, 0.3534], ["O", "4e", 0, 0.1658, 0.25], ["O", "8f", 0.1206, 0.4984, 0.8648], ["O", "8f", 0.1316, 0.0764, 0.4371], ["O", "8f", 0.1942, 0.3193, 0.0958]]}}, "notes_on_the_results": {"notes": ["The lowest orders that were compared lie within 1 meV per magnetic atom of each other, so in this method the crystal would order only below about 10 K, if at all, unless other pairs of spins couple more strongly.", "Through its 6 O, Pu shares corners with 4 B. Through its 3 O, B shares corners with 2 Pu and 1 B (B–O–B 141°). That count leaves out Cs.", "The relaxed crystal is itself among the listed phases, one built by analogy with a form of Cs₂UB₂O₇.", "The magnetic order is undecided, since the lowest states are too close to rank with confidence.", "Occupations of the f shells' natural orbitals, out of 1 for each spin, with U = 1 eV on Pu: Pu, majority 0.99 × 2, 0.65, 0.32, 0.31, 0.20, 0.11 and minority 0.55, 0.23 × 2, 0.15, 0.10, 0.05, 0.00. These 5f orbitals are found without spin–orbit coupling, which would mix them, so the real states are combinations of them.", "The electrons with a U may settle in several states, and this is the lowest that a search found in this cell.", "The band gap is direct, at a point near k = (0.58, 0, −0.6). Both edges of the gap belong to the majority spin. The conduction bands are as low at Γ, to within 0.01 eV. Here k is in the reciprocal axes of the conventional cell."]}, "run_times": {"relaxation_and_ground_state": ["The learned potential PET-OMat, first guess at the structure, which DFT may not use (24 atoms): 11 s on 4 vCPUs (AMD EPYC).", "r²SCAN+U single point, 20 runs (spin-polarised): from 11 s (24 atoms, 30 k-points, light settings) to 7.2 min (48 atoms, 96 k-points) on 16 vCPUs, summing to 25 min.", "r²SCAN+U single point, 3 runs (24 atoms, 25 k-points, light settings): from 36 s to 1.9 min (spin-polarised) on 4 vCPUs (Intel Xeon), summing to 3.8 min.", "r²SCAN+U single point (96 atoms, 48 k-points, spin-polarised): 12 min on 32 vCPUs (Intel Xeon).", "r²SCAN+U search for the lowest filling of the orbitals, 2 runs (24 atoms, 9 k-points, spin-polarised, light settings): 88 s to 5.0 min each on 4 vCPUs (Intel Xeon).", "r²SCAN+U relaxation (24 atoms, 25 k-points, spin-polarised, 12 steps): 3.0 min on 16 vCPUs (Intel Xeon).", "r²SCAN+U single point with band energies, 3 runs (24 atoms, spin-polarised): from 35 s (25 k-points, bands at 18 k-points) to 3.4 min (192 k-points, bands at 61 k-points) on 16 vCPUs (Intel Xeon), summing to 5.6 min.", "r²SCAN+U+SOC single point with band energies, 2 runs (24 atoms, 25 k-points): 6.2 min (bands at 18 k-points) and 25 min (with a search for the band edges over many further k-points) on 16 vCPUs (Intel Xeon).", "Together these used 24 vCPU-hours."]}}